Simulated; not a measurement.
{"what": "the N 1s, Zn 2p and O 1s XPS lines at a defect", "defect": "a vacancy of O", "passivant": "2 N in place of 2 O beside it", "place": "0.1 Å into the amorphous Al₂O₃ from interface 1, amorphous InGaZn₄O₇ under amorphous Al₂O₃", "stack": "amorphous Al₂O₃ on amorphous InGaZn₄O₇", "model": "The clean cell has 273 atoms and is 11.0 × 11.0 Å in the plane. It repeats 14 Å of amorphous InGaZn₄O₇ and 11 Å of amorphous Al₂O₃, with no vacuum. The periodic stack has 14 Å of amorphous InGaZn₄O₇ and 11 Å of amorphous Al₂O₃, with two abrupt interfaces and no hydrogen. Both glasses were melted and quenched together, with walls to keep their cations from mixing, on the learned potential NEP89, and then annealed on the learned potential PET-MAD, while a restraint kept the layers from polarising along the normal. This one was chosen from 10 that r²SCAN relaxed, by their energies, gaps, built-in fields and odd coordinations. r²SCAN aged it by keeping whichever of 490 local disturbances lowered it, and relaxed its atoms and its period at a fixed area. The disorder of so small a cell leaves a built-in field of about 0.6 V/nm in the amorphous Al₂O₃, in r²SCAN. It is one model of many possible local structures.", "method": "XPS binding energies by ΔSCF in VASP 6.6.1, with plane waves to 420 eV and PAW potentials, in the screened hybrid HSE06, the meta-GGA r²SCAN and the GGA PBEsol, each self-consistent. A binding energy is the total energy with one core electron taken from one atom, less the ground state's, with the atoms held. The valence electrons relax about the hole. The hole is spherical and has no spin, and the other core electrons are frozen, so there are no multiplets, spin–orbit splittings, satellites or widths. The structures were relaxed beforehand in our DFT code's HSE06. The runs have the one k-point (¼, ¼, ¼). The electron leaves the cell, and the hole's periodic images are removed by this study's own solution of Komsa and Pasquarello's model, with the layers' calculated optical permittivities. That leaves a lone hole at its nearest interface, with the thick layer on each side going on for ever, and with any layer of under 8.5 Å between them as it is. No layer has free carriers. The defect has the lowest form that a search found near its site, from starts that were built by rule or proposed by learned potentials. It's named as it was built, and its bonds show what it became. Only a few of the added and near atoms have a hole. Most near ones were picked for a bond to an added atom or for the largest change of their potential in our DFT code, so they aren't typical. Each charge has the spin that a search for lower electronic states found in our DFT code, and keeps it with the hole. Of the charges that stayed at the defect, those given are up to three that HSE06 has lowest as the Fermi level crosses the upper half of the gap of amorphous InGaZn₄O₇, with the one at its top, and the neutral one of a bare O vacancy. None under −4 was tried, and those over +4 only for some impurities and added protons. The defect's own images are removed by that model too, with static permittivities, and its cell is lined up with the clean stack at the far atoms. The PAW files are Al_GW, Ga_d, In_d, N, O and Zn. VASP's warning from BRMIX comes once, as a charged cell's run starts from neutral atoms' densities, and is harmless there. Where mixing didn't settle, a run went on by direct minimisation, and any error from FEXCP is that first try's.", "known_errors": "Against measurements, this study's HSE06 values (r²SCAN's at metals) were off on average by 0.32 eV (28.4%) in 55 shifts of atoms at interfaces or defects (with the right sign in 50 of the 51 of 0.3 eV or more), 0.33 eV (12.1%) in 16 shifts between layers (with the right sign in 16 of the 16 of 0.3 eV or more) and 0.42 eV (42% of a typical shift of 1 eV) in 38 lines counted from another element's or from a metal's Fermi level. Our marks are 25% with nine right signs in ten for each of the first two groups, and 0.5 eV for the third. By those, the first misses. Without GeO₂'s values, whose miss led us to change Ge's PAW file, the first group was 0.29 eV (26.6%) off, and the first misses. 49 more measured values have no calculated one. A measured peak's assignment to a bonding is itself often inferred, and some were measured on another shell, as Ga's and Ge's 3d. Of the shifts in the first two groups, O's 12 were 0.50 eV (32.1%) off. As a test of the frozen core, HSE06's shifts between gas molecules were set against all-electron ΔSCF in PySCF: N 1s was, on average over 5 shifts, 0.07 eV (2%) off; Zn 2p was, on average over 2 shifts, 0.07 eV (5%) too small; O 1s was, on average over 15 shifts, 0.02 eV (1%) off. In r²SCAN, a cell of twice the area moved six shifts in three clean stacks by up to 0.04 eV (4% of a shift of 1 eV), and a 4 × 4 mesh of k-points by up to 0.01. A shift between two layers includes this model's interface dipole. Its error can only be judged from the band offsets, which have the functional's own error too. Over this study's defects the size checks average 0.02, 0.03 and 0.07 eV at charges 0, ±1 and ±2 (about 9, 3 and 6% of the initial-state changes), though far-reaching forms have none. At ±3 and ±4, where few have one, the correction for the defect's images averages 0.4 eV (25%). No higher charge has one, so those are the least sure. ", "notes": ["With the defect in charge +5, a neighbouring N has moved into the vacant site; N274 lies 1.9 Å from the site of O101, on which it was put; 16 bonds beyond the defect's own atoms have formed or broken, so the changes include a rearrangement of the stack.", "With the defect in charge +3, a neighbouring N has moved into the vacant site; N274 lies 2.0 Å from the site of O101, on which it was put; 7 bonds beyond the defect's own atoms have formed or broken, so the changes include a rearrangement of the stack.", "With the defect in charge 0, a neighbouring N has moved into the vacant site; N275 lies 2.8 Å from the site of O228, on which it was put; 7 bonds beyond the defect's own atoms have formed or broken, so the changes include a rearrangement of the stack.", "An unpaired electron splits the lines of the atoms that it lies on, and the values are of the mean.", "No value is given where it wasn't run, as r²SCAN's hole had drawn electrons into an empty level. That is so in HSE06 for N274 in charge +5, N275 in charge +5, N274 in charge +3 and N275 in charge +3.", "No value is given where the hole pulls an empty level under the filled ones, and draws electrons into it, which sudden photoemission need not do. That is so in r²SCAN and PBEsol for N274 in charge +5, N275 in charge +5, N274 in charge +3 and N275 in charge +3, and in PBEsol for Zn34 in charge +5.", "No value is given where the far atoms' levels don't move as a lone hole would move them, so that its images can't be removed. That is so in PBEsol for O216 in charge +3."], "conventions": "A shift is positive where the binding energy is higher, and counts from a layer's mean line in the clean stack: Zn 2p and O 1s from that of the amorphous InGaZn₄O₇ and O 1s from that of the amorphous Al₂O₃. A mean line is that of the layer's regular inner atoms, with their mean initial state and the mean screening of up to three of them. A shift's initial-state part is that of the core's Kohn–Sham level in the ground state, and its final-state part is the rest, which comes from how the hole is screened. Where both layers have an element, each atom's shift counts from the layer in which it lies. No shift between the two layers is given, since this model's interface dipole is probably far from a real stack's. Each binding energy is calculated as a difference from the same line in a gas, and put on an absolute scale by the measured N 1s at 405.56 eV in NH₃ (as given in Huang, J. Chem. Theory Comput., 20, 7990, 2024), Zn 2p₃/₂ at 1029.1 eV in Zn (as given in J. Chem. Phys., 68, 696, 1978) and O 1s at 539.9 eV in H₂O (as given in Huang, J. Chem. Theory Comput., 20, 7990, 2024). A shift uses no measured value. The valence edge of amorphous InGaZn₄O₇ is its bulk's, at the layer's middle in the clean stack, in each functional's own bands, and a crystal's includes spin–orbit coupling. Its distance from this cell's last filled level is our DFT code's, with r²SCAN's for PBEsol. A measurement from the Fermi level is higher by that level's height over the edge. An IAO charge is an atom's charge in our DFT code's intrinsic atomic orbitals, in HSE06, without the hole. Atoms keep their numbers in the clean stack. A depth counts from the plane that divides two layers, which an interface's own atoms can lie on either side of. Interface 1 is amorphous InGaZn₄O₇ under amorphous Al₂O₃. Interface 2 is amorphous InGaZn₄O₇ over amorphous Al₂O₃. Added atoms follow the last. A change is an atom's binding energy with the defect, less its own in the clean stack. Places in Å count from the defect's centre, with z across the layers. In the model of the images the defect is three Gaussian charges of either sign, at that centre and 4 Å above and below it, which add up to its own and are fitted to the far atoms' levels.", "mean_lines_of_the_clean_stack": [{"line": "Zn 2p", "layer": "amorphous InGaZn₄O₇", "inner_atoms": 23, "of_which_a_hole_counts_in_the_mean": 3, "shift_eV": "the zero", "Zn 2p₃/₂ binding energy from the valence edge of amorphous InGaZn₄O₇, eV": {"HSE06": 1019.21, "r²SCAN": 1019.88, "PBEsol": 1019.96}, "standard_deviation_of_their_initial_state_shifts_in_PBEsol_eV": 0.23, "slope_of_the_layer's_initial_state_shifts_along_z_in_PBEsol_eV_per_nm": -0.35, "part of the line that is screening by the other layers, in the continuum model, eV": 0.03}, {"line": "O 1s", "layer": "amorphous InGaZn₄O₇", "inner_atoms": 42, "of_which_a_hole_counts_in_the_mean": 3, "shift_eV": "the zero", "O 1s binding energy from the valence edge of amorphous InGaZn₄O₇, eV": {"HSE06": 527.95, "r²SCAN": 528.76, "PBEsol": 529.07}, "standard_deviation_of_their_initial_state_shifts_in_PBEsol_eV": 0.35, "slope_of_the_layer's_initial_state_shifts_along_z_in_PBEsol_eV_per_nm": -0.35, "part of the line that is screening by the other layers, in the continuum model, eV": 0.03}, {"line": "O 1s", "layer": "amorphous Al₂O₃", "inner_atoms": 34, "of_which_a_hole_counts_in_the_mean": 3, "shift_eV": "the zero", "standard_deviation_of_their_initial_state_shifts_in_PBEsol_eV": 0.35, "slope_of_the_layer's_initial_state_shifts_along_z_in_PBEsol_eV_per_nm": 0.39, "part of the line that is screening by the other layers, in the continuum model, eV": -0.05}], "the_same_atoms_in_the_clean_stack": [{"atom": "Zn34", "place": "at interface 1", "bonds_angstrom": {"O203": 1.957, "O255": 1.977, "O215": 2.06, "O222": 2.096, "O248": 2.294}, "iao_charge": 1.54, "Zn 2p shift, eV": {"HSE06": 0.23, "r²SCAN": 0.26, "PBEsol": 0.23}, "parts_of_PBEsol's_shift_eV": {"initial_state": -0.02, "final_state": 0.25}}, {"atom": "O216", "place": "3.8 Å into the amorphous Al₂O₃ from interface 1", "bonds_angstrom": {"Al176": 1.737, "Al144": 1.811, "Al149": 1.892}, "bond_angles_degrees": [84, 128, 144], "iao_charge": -0.92, "O 1s shift, eV": {"HSE06": -0.94, "r²SCAN": -0.92, "PBEsol": -0.88}, "parts_of_PBEsol's_shift_eV": {"initial_state": -0.96, "final_state": 0.08}}], "with_the_defect": [{"charge": "+5", "net_spin_moment_mu_B": 1, "hirshfeld_spins_in_dft's_HSE06": {"N274": 0.36, "N275": 0.4}, "place": "0.9 Å into the amorphous Al₂O₃ from interface 1", "new_bonds_angstrom": {"Zn34–O143": 2.03, "Zn34–N274": 2.21, "Zn38–O77": 2.11, "O87–Al192": 1.82, "O96–Al146": 1.86, "Al144–O220": 1.78, "Al148–O246": 1.91, "Al149–N275": 1.94, "Al162–O250": 2.18, "Al176–O236": 2.01, "Al179–O230": 1.85, "N274–N275": 1.16}, "broken_bonds_angstrom": {"Ga3–O77": 2.6, "Ga9–O104": 3.0, "In15–O143": 2.67, "In22–O96": 2.68, "Zn34–O222": 2.96, "Zn38–O269": 3.29, "Zn56–O121": 2.6, "Al149–O257": 2.82, "Al158–O246": 2.7, "Al167–O230": 2.34, "Al179–O220": 2.83}, "atoms_with_a_hole": [{"atom": "N274", "which": "added", "place": "0.7 Å into the amorphous Al₂O₃ from interface 1", "bonds_angstrom": {"N275": 1.16, "Zn34": 2.211}, "bond_angles_degrees": [126], "iao_charge": -0.22}, {"atom": "N275", "which": "added", "place": "1.8 Å into the amorphous Al₂O₃ from interface 1", "bonds_angstrom": {"N274": 1.16, "Al149": 1.944}, "bond_angles_degrees": [170], "iao_charge": -0.15}, {"atom": "Zn34", "which": "bonded to the added N", "place": "0.3 Å into the amorphous InGaZn₄O₇ from interface 1", "bonds_angstrom": {"O203": 1.938, "O143": 2.031, "O215": 2.046, "N274": 2.211}, "iao_charge": 1.49, "Zn 2p shift, eV": {"HSE06": 1.75, "r²SCAN": 1.68}, "change_eV": {"HSE06": 1.52, "r²SCAN": 1.42}}, {"atom": "O216", "which": "3.3 Å from the defect's centre", "place": "4.1 Å into the amorphous Al₂O₃ from interface 1", "bonds_angstrom": {"Al144": 1.732, "Al149": 1.75, "Al176": 1.822}, "bond_angles_degrees": [118, 120, 121], "iao_charge": -0.91, "O 1s shift, eV": {"HSE06": 1.71, "r²SCAN": 1.66, "PBEsol": 1.58}, "parts_of_PBEsol's_shift_eV": {"initial_state": 1.45, "final_state": 0.13}, "change_eV": {"HSE06": 2.65, "r²SCAN": 2.58, "PBEsol": 2.46}, "parts_of_PBEsol's_change_eV": {"initial_state": 2.41, "final_state": 0.05}}], "near_atoms_angstrom": {"N274": [0.07, 0.16, -0.18], "N275": [0.26, 0.53, 0.9], "Zn34": [1.1, -1.5, -1.2], "O273": [-1.52, -1.89, 1.43], "Al144": [0.12, -1.91, 2.14], "O245": [-0.06, 2.7, -1.17], "Al149": [0.27, 1.03, 2.78], "Al146": [-1.51, 1.93, -1.71], "Zn24": [-1.69, -2.37, -0.81], "O222": [1.83, -1.85, 1.64], "O203": [0.08, -3.04, -0.63], "O104": [-3.09, -0.88, -0.54], "O215": [3.03, -0.59], "O216": [-0.09, -0.61, 3.27], "Al168": [3.12, -0.66, 1.11], "O78": [-1.48, -3.06], "O70": [3.2, 1.1, 1.17], "O143": [0.69, -1.75, -3.18], "O257": [-0.17, 3.52, 1.53], "O232": [1.86, 1.2, 3.48], "O262": [-0.83, 2.05, 3.6]}, "PBEsol's initial-state changes of the near atoms' lines, with no hole, eV": {"Zn34 2p": 1.73, "O273 1s": 1.72, "Al144 2p": 2.04, "O245 1s": 1.07, "Al149 2p": 2.07, "Al146 2p": 1.1, "Zn24 2p": 1.77, "O222 1s": 1.87, "O203 1s": 1.87, "O104 1s": 1.14, "O215 1s": 1.02, "O216 1s": 2.41, "Al168 2p": 1.54, "O78 1s": 1.14, "O70 1s": 1.64, "O143 1s": 1.14, "O257 1s": 0.15, "O232 1s": 1.89, "O262 1s": 1.86}}, {"charge": "+3", "net_spin_moment_mu_B": 1, "hirshfeld_spins_in_dft's_HSE06": {"N274": 0.27, "N275": 0.52}, "Fermi levels at which our DFT code's HSE06 has it lowest of the charges that stayed at the defect, in eV over the valence edge of amorphous InGaZn₄O₇ where that layer comes nearest, in a gap of 2.47 eV": [1.41, 1.93], "place": "0.8 Å into the amorphous Al₂O₃ from interface 1", "new_bonds_angstrom": {"Zn34–O143": 2.05, "Zn34–N274": 2.05, "Zn38–O77": 2.09, "O87–Al192": 1.81, "Al144–N274": 1.98, "Al144–N275": 2.02, "Al146–N274": 1.92, "Al148–O246": 1.94, "Al149–N275": 1.99, "Al168–N275": 2.14}, "broken_bonds_angstrom": {"Ga3–O77": 2.62, "Ga9–O104": 2.99, "Zn34–O222": 2.88, "Zn34–O248": 2.63, "Zn38–O269": 3.36, "Al158–O246": 2.64}, "atoms_with_a_hole": [{"atom": "N274", "which": "added", "place": "0.7 Å into the amorphous Al₂O₃ from interface 1", "bonds_angstrom": {"N275": 1.403, "Al146": 1.918, "Al144": 1.977, "Zn34": 2.053}, "iao_charge": -0.74}, {"atom": "N275", "which": "added", "place": "1.7 Å into the amorphous Al₂O₃ from interface 1", "bonds_angstrom": {"N274": 1.403, "Al149": 1.993, "Al144": 2.018, "Al168": 2.14}, "iao_charge": -0.49}, {"atom": "Zn34", "which": "bonded to the added N", "place": "0.4 Å into the amorphous InGaZn₄O₇ from interface 1", "bonds_angstrom": {"O203": 1.965, "O143": 2.052, "N274": 2.053, "O215": 2.106}, "iao_charge": 1.48, "Zn 2p shift, eV": {"HSE06": 1.16, "r²SCAN": 1.14, "PBEsol": 1.07}, "parts_of_PBEsol's_shift_eV": {"initial_state": 1.22, "final_state": -0.15}, "change_eV": {"HSE06": 0.93, "r²SCAN": 0.88, "PBEsol": 0.84}, "parts_of_PBEsol's_change_eV": {"initial_state": 1.24, "final_state": -0.4}}, {"atom": "O216", "which": "3.0 Å from the defect's centre", "place": "3.8 Å into the amorphous Al₂O₃ from interface 1", "bonds_angstrom": {"Al144": 1.734, "Al176": 1.798, "Al149": 1.893}, "bond_angles_degrees": [102, 127, 131], "iao_charge": -0.9, "O 1s shift, eV": {"HSE06": 0.65, "r²SCAN": 0.62}, "change_eV": {"HSE06": 1.59, "r²SCAN": 1.54}}], "near_atoms_angstrom": {"N274": [-0.15, 0.04, -0.12], "N275": [0.73, 0.59, 0.83], "Al144": [-0.14, -1.11, 1.48], "Zn34": [0.76, -1.43], "Al146": [-1.32, 1.24, -1.05], "O222": [1.46, -1.85, 1.53], "Al168": [2.61, -0.4, 1.09], "O245": [-0.28, 2.66, -1.13], "Al149": [0.11, 1.51, 2.48], "O273": [-1.74, -1.87, 1.39], "O216": [-0.4, -0.25, 2.97], "O215": [2.74, -1.09, -0.6], "O203": [-0.17, -3.06, -0.66], "Zn24": [-1.95, -2.4, -0.75], "O78": [-1.62, 0.69, -2.78], "O269": [-2.8, 1.91, -0.34], "O104": [-3.33, -0.45], "O257": [-0.44, 3.21, 1.6], "O70": [3.22, 1.29, 1.17], "O143": [0.44, -1.75, -3.23], "O232": [1.64, 1.37, 3.41]}, "PBEsol's initial-state changes of the near atoms' lines, with no hole, eV": {"Al144 2p": 1.38, "Zn34 2p": 1.24, "Al146 2p": 0.72, "O222 1s": 1.08, "Al168 2p": 0.95, "O245 1s": 0.66, "Al149 2p": 1.16, "O273 1s": 1.29, "O216 1s": 1.62, "O215 1s": 0.66, "O203 1s": 1.31, "Zn24 2p": 1.29, "O78 1s": 0.89, "O269 1s": 0.43, "O104 1s": 0.82, "O257 1s": 0.88, "O70 1s": 0.73, "O143 1s": 1.01, "O232 1s": 1.13}}, {"charge": "0", "net_spin_moment_mu_B": 0, "Fermi levels at which our DFT code's HSE06 has it lowest of the charges that stayed at the defect, in eV over the valence edge of amorphous InGaZn₄O₇ where that layer comes nearest, in a gap of 2.47 eV": [1.93, 2.47], "place": "0.7 Å into the amorphous Al₂O₃ from interface 1", "new_bonds_angstrom": {"Zn24–N275": 1.95, "Zn34–N275": 1.9, "Zn53–N275": 2.15, "Al144–N274": 1.86, "Al144–N275": 2.32, "Al146–N274": 1.86, "Al146–N275": 1.84, "Al149–N274": 1.84, "Al162–O203": 1.89, "Al176–O236": 2.23, "Al192–N274": 1.85}, "broken_bonds_angstrom": {"Ga9–O104": 2.55, "Zn24–O203": 3.14, "Zn45–O118": 2.6, "Zn53–O119": 3.14, "Zn60–O80": 2.62, "O78–Al146": 2.84, "Al149–O257": 2.87}, "atoms_with_a_hole": [{"atom": "N274", "which": "added", "place": "2.1 Å into the amorphous Al₂O₃ from interface 1", "bonds_angstrom": {"Al149": 1.844, "Al192": 1.85, "Al144": 1.857, "Al146": 1.858}, "iao_charge": -1.16, "N 1s binding energy on a scale that puts the mean O 1s line of the amorphous Al₂O₃ at 531 eV, eV": {"HSE06": 396.46, "r²SCAN": 396.33, "PBEsol": 396.5}}, {"atom": "N275", "which": "added", "place": "0.1 Å into the amorphous InGaZn₄O₇ from interface 1", "bonds_angstrom": {"Al146": 1.837, "Zn34": 1.901, "Zn24": 1.947, "Zn53": 2.154, "Al144": 2.32}, "iao_charge": -1.48, "N 1s binding energy from the valence edge of amorphous InGaZn₄O₇, eV": {"HSE06": 394.17, "r²SCAN": 394.91, "PBEsol": 395.4}}, {"atom": "Zn34", "which": "bonded to the added N", "place": "0.1 Å into the amorphous Al₂O₃ from interface 1", "bonds_angstrom": {"N275": 1.901, "O203": 1.963, "O215": 2.006, "O222": 2.181}, "iao_charge": 1.49, "Zn 2p shift, eV": {"HSE06": 0.29, "r²SCAN": 0.34, "PBEsol": 0.34}, "parts_of_PBEsol's_shift_eV": {"initial_state": 0.46, "final_state": -0.12}, "change_eV": {"HSE06": 0.06, "r²SCAN": 0.08, "PBEsol": 0.11}, "parts_of_PBEsol's_change_eV": {"initial_state": 0.49, "final_state": -0.38}}, {"atom": "O216", "which": "3.4 Å from the defect's centre", "place": "4.1 Å into the amorphous Al₂O₃ from interface 1", "bonds_angstrom": {"Al176": 1.765, "Al149": 1.77, "Al144": 1.835}, "bond_angles_degrees": [88, 121, 146], "iao_charge": -0.92, "O 1s shift, eV": {"HSE06": -0.48, "r²SCAN": -0.48, "PBEsol": -0.45}, "parts_of_PBEsol's_shift_eV": {"initial_state": -0.55, "final_state": 0.1}, "change_eV": {"HSE06": 0.46, "r²SCAN": 0.44, "PBEsol": 0.43}, "parts_of_PBEsol's_change_eV": {"initial_state": 0.41, "final_state": 0.02}}], "near_atoms_angstrom": {"N275": [0.18, -0.53, -0.8], "Al146": [-0.36, 1.2, -0.47], "Al144": [0.25, -0.67, 1.52], "N274": [-0.28, 1.1, 1.39], "Zn24": [-1.86, -0.84], "Zn34": [1.75, -1.58, -0.63], "O273": [-1.13, -1.79, 1.51], "O269": [-2.17, 1.67, -0.36], "O222": [1.99, -1.24, 1.51], "O245": [0.48, 2.67, -0.91], "Zn53": [0.75, 0.0, -2.81], "Al192": [-2.04, 1.67, 1.45], "Al149": [0.64, 1.31, 2.97], "O216": [0.38, -0.4, 3.33], "O78": [-1.0, 0.79, -3.2], "O203": [1.35, -3.33, 0.16], "O261": [-3.2, 0.46, 2.0], "O143": [-1.85, -3.4], "O257": [0.55, 3.9, 1.75], "O234": [-2.25, 3.26, 2.22], "O262": [-0.3, 2.4, 3.88]}, "PBEsol's initial-state changes of the near atoms' lines, with no hole, eV": {"Al146 2p": -0.63, "Al144 2p": 0.4, "Zn24 2p": 0.87, "Zn34 2p": 0.49, "O273 1s": 0.25, "O269 1s": 0.04, "O222 1s": 0.57, "O245 1s": 0.03, "Zn53 2p": -0.32, "Al192 2p": -0.1, "Al149 2p": -0.11, "O216 1s": 0.41, "O78 1s": -0.76, "O203 1s": 0.49, "O261 1s": 0.06, "O143 1s": -0.18, "O257 1s": -0.82, "O234 1s": 0.02, "O262 1s": 0.51}}], "agreement_of_the_functionals_on_the_changes": {"margin": 0.1, "all methods": {"on_each_atom's_sign": {"agree": 5, "disagree": 0, "too_close_to_tell": 1}, "on_each_pair's_order": {"agree": 14, "disagree": 0, "too_close_to_tell": 1}}, "r²SCAN against HSE06": {"on_each_atom's_sign": {"agree": 5, "disagree": 0, "too_close_to_tell": 1}, "on_each_pair's_order": {"agree": 14, "disagree": 0, "too_close_to_tell": 1}, "mean_difference": -0.045, "mean_absolute_difference_as_percent_of_the_mean_size": 4.3, "mean_absolute_difference_in_changes_between_atoms_as_percent_of_their_mean_size": 4.4}, "PBEsol against HSE06": {"on_each_atom's_sign": {"agree": 3, "disagree": 0, "too_close_to_tell": 1}, "on_each_pair's_order": {"agree": 6, "disagree": 0}, "mean_difference": -0.065, "mean_absolute_difference_as_percent_of_the_mean_size": 8.8, "mean_absolute_difference_in_changes_between_atoms_as_percent_of_their_mean_size": 9.5}}, "median minutes for one hole on 32 CPUs, with each functional starting from the last one's orbitals": {"PBEsol": 8.1, "r²SCAN": 6.9, "HSE06": 56.9}, "run_times": ["single points of the ground state in VASP, in PBEsol, then r²SCAN, then HSE06, 4 runs (272 to 273 atoms): 4,461 to 12,017 s each on 32 vCPUs (AMD EPYC).", "single points with a core hole in VASP, in PBEsol, then r²SCAN, then HSE06, 19 runs (272 to 273 atoms): 3,337 to 10,407 s each on 32 vCPUs (AMD EPYC, Intel Xeon).", "single points with a core hole in VASP, in PBEsol, then r²SCAN, 4 runs (272 atoms): 2,343 to 5,625 s each on 32 vCPUs (AMD EPYC, Intel Xeon)."]}